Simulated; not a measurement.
{"title": "H₂O forming from OH and a neighbouring OH, on bare anatase TiO₂(101) (after 2 HBr)", "sort": "an anion's removal by a neighbour's proton", "process": "chemical etching, by neutral molecules or atoms in a vacuum, with no ions, light or solvent", "equation": "*OH + *OH → *O + H₂O(g)", "notation": "A star marks an atom that is bound to the rest of the solid, a dot a dangling bond, and (g) one molecule or atom in the gas.", "surface": "bare anatase TiO₂(101). The surface had already been through *Ti + *O + HBr(g) → *Ti–Br + *O–H. Then came *Ti + *O + HBr(g) → *Ti–Br + *O–H. Each earlier step gave the lowest such product that a search found, whatever its barrier. Their halogens were then tried in other places nearby, which gave no form over 0.1 eV lower.", "series": [{"series": "An anion takes a neighbour's proton and leaves (the earlier steps: 2 × HBr)", "what_changes": "the surface and its site", "here": "bare anatase TiO₂(101); OH"}], "method": {"slab": "The slab was cut from the bulk crystal, with 4 corrugated layers, of which the lowest is held. Its back is bare and relaxed. For this record DFT relaxed all but the 36 held atoms of the slab's 148 (Ti₄₈H₂O₉₆Br₂), in a periodic cell of 11.33 by 10.25 Å at 90° (1.16 nm²) that is 27.5 Å high. The cell's sides and the held atoms' places were set beforehand, with our DFT code, another plane-wave PAW code.", "dft": "Plane-wave PAW DFT in VASP 6.6.1, with a cutoff of 500 eV, the Γ point alone, Gaussian smearing of 0.01 eV and a dipole correction. Each gas is one molecule in a box, at the same cutoff. The PAW datasets are VASP's Br_GW, H_GW, O_GW_new and Ti_sv_GW, whose projectors are applied in real space on slabs. Structures were converged on r²SCAN+rVV10's own forces, to 0.03 eV/Å unless a doubt says otherwise, by our optimiser, in which a learned potential only chooses the next point. A few later relaxations took BFGS steps instead. Each energy is then a single point from a fresh start, with its total moment held at a whole number. Where a closed shell on a slab had orbitals that polarise easily, or a narrow gap, a start with opposed moments was tried too, and a triplet if that won, if the gap was narrow or, in r²SCAN+rVV10, if one atom had filled and empty levels close together. A molecule with a small gap was tried at other total moments. Other methods began from r²SCAN+rVV10's moments, and on a slab kept an open shell's total. The lowest state is given, and that search can miss a lower one. The values in HSE06-D3(BJ), rev-vdW-DF2 and RPBE are such single points on r²SCAN+rVV10's structures, and not those methods' own minima or saddles. RPBE has no dispersion term, so can put a state that dispersion binds, as it does a large adsorbed molecule, far too high. Short launches in RPBE start each run, seed its spins, and print the charges of r²SCAN+rVV10's orbitals, which they then hold still. Their energies and forces, of which VASP can warn, aren't used. HSE06's exact exchange is on VASP's coarser grid (PRECFOCK = Fast), which by an estimate puts about 1% of such cases off by 0.02 to 0.05 eV, or over 10% of a small value.", "search": "Paths were searched with the potential PET-MAD (PET-MAD-S 1.6, learned from r²SCAN without spin), with D3(BJ) added. From 2 choices of reacting atoms it relaxed 96 poses with the bonds half made, tried to climb from 2 of them to saddles, and drove the bonds from 10 other starts, and found 12 paths, repeats included. 3 of the lowest paths were then tried in DFT. The record gives the lowest, preferring those without side reactions. Each saddle has a negative curvature in DFT, and was followed down on both sides. A lower path, or another reaction altogether, may exist. Beside those counts, a second search from 23 new starts, with another learned potential, offered DFT one further path. The lowest product was also sought by a second search, from new starts. DFT also relaxed another form of the surface before the step, which was built from another halogen's case.", "zero_point_terms": "They are harmonic, from the vibrations of 17 atoms at and around the reacting bonds, with all the others held. DFT's are from central differences of 0.03 Å, which soften the turning of an X–H, so that a free H₂'s or HF's reads up to about 200i cm⁻¹. "}, "known_errors": ["This sort of step hasn't been checked against measurements. Where 17 saddles from the same search were set against experiments, mostly for small molecules on silicon and metals, r²SCAN+rVV10's energy from the gas was off by 0.38 eV on average (70% of their mean size), and too low in 16. These checks, and any counts of repeated searches, are from calculations in our DFT code, another code. The quickest 26 of 28 steps that were searched afresh in both codes had the same sort of outcome, though in one a search found only a part of the path. Their r²SCAN+rVV10 barriers and other energies differed by a mean 0.018 eV (under 2%), and by at most 0.05 eV but for two reaction energies (0.13 and 0.28 eV), whose searches probably found different products. The other 2 weren't compared.", "In a random 44 steps with a whole barrier, a harder search from another seed moved that by a mean 0.04 eV (3%), and lowered no highest saddle by over 0.05 eV, but in two it found only a barrier 0.3 or 0.5 eV (5 or 48%) higher. Of eight with a partial or stray path, it lowered one by 1.05 eV (75% of those barriers' mean). Of 11 with no barrier, it gave a saddle in one. ", "Energies are electronic ones, extrapolated to no smearing, with no zero-point, thermal or entropy terms and no spin–orbit coupling. They hold for this slab and coverage, and the slab's size wasn't varied for this case.", "A surface that earlier steps prepared may not be in its lowest form. "], "reacting_bonds": {"mechanism_searched": "A proton moves from OH to OH, which leaves as H₂O.", "site_and_mechanism": "directly", "bonds_to_form": ["O142–H146"], "bonds_to_break": ["O139–H146"], "bonds_free_to_break_or_stay": ["O142–Ti118", "O142–Ti136"]}, "outcome": "One saddle was found on the path. The step's largest rise is from the surface before the step to the products apart. Once what leaves is taken away, Br147 moves by 2.5 Å and bonds to Ti118. No path with both motions was calculated, and one may rise higher.", "values": [{"quantity": "barrier", "definition": "The energy of the saddle less that of the surface before the step.", "eV": {"r²SCAN+rVV10": 0.84, "HSE06-D3(BJ)": 0.93, "rev-vdW-DF2": 0.76, "RPBE": 0.85}, "agreement": "The slab's 3 methods with dispersion span 0.17 eV, or 20% of r²SCAN+rVV10's value.", "zero_point_term_to_add_eV": {"r²SCAN+rVV10": -0.06}}, {"quantity": "reverse barrier", "definition": "The energy of the saddle less that of the path's end.", "eV": {"r²SCAN+rVV10": 0.33, "HSE06-D3(BJ)": 0.41, "rev-vdW-DF2": 0.32, "RPBE": 0.47}, "agreement": "The slab's 3 methods with dispersion span 0.09 eV, or 27% of r²SCAN+rVV10's value.", "zero_point_term_to_add_eV": {"r²SCAN+rVV10": -0.09}}, {"quantity": "largest rise", "definition": "Each method's own largest rise from one state to a later one, between the reactants and the products, among the states that it calculated. In r²SCAN+rVV10 it's from the surface before the step to the products apart.", "eV": {"r²SCAN+rVV10": 1.32, "HSE06-D3(BJ)": 1.23, "rev-vdW-DF2": 1.12, "RPBE": 0.85}, "agreement": "The slab's 3 methods with dispersion span 0.20 eV, or 15% of r²SCAN+rVV10's value.", "zero_point_term_to_add_eV": {"r²SCAN+rVV10": -0.06}}, {"quantity": "reaction energy", "definition": "The energy of the products apart less that of the surface before the step. It's negative where the step releases energy. The surface after was relaxed from this path's end, and may not be in its lowest form.", "eV": {"r²SCAN+rVV10": 1.32, "HSE06-D3(BJ)": 1.23, "rev-vdW-DF2": 1.12, "RPBE": 0.58}, "agreement": "The slab's 3 methods with dispersion agree on the sign, and span 0.20 eV, or 15% of r²SCAN+rVV10's value. RPBE, without dispersion, has the same sign as r²SCAN+rVV10.", "zero_point_term_to_add_eV": {"r²SCAN+rVV10": -0.06}}, {"quantity": "reaction energy before anything leaves"}, {"quantity": "desorption energy of what leaves", "definition": "The energy of the products apart less that of the path's end. It includes the surface's relaxation afterwards, and no barrier to it was searched for.", "eV": {"r²SCAN+rVV10": 0.82, "HSE06-D3(BJ)": 0.71, "rev-vdW-DF2": 0.67, "RPBE": 0.2}, "agreement": "The slab's 3 methods with dispersion agree on the sign, and span 0.15 eV, or 18% of r²SCAN+rVV10's value. RPBE, without dispersion, has the same sign as r²SCAN+rVV10.", "zero_point_term_to_add_eV": {"r²SCAN+rVV10": -0.09}}, {"quantity": "reaction energy, from a lower form of the surface", "definition": "The reaction energy, but counted from another form of the surface before the step, which lies 0.14 eV lower in r²SCAN+rVV10 (with Ti133–Br147, Ti135–Br145 and O141–H148 formed, and Ti136–Br147, Ti138–Br145 and O142–H148 parted). This case's series take this value.", "eV": {"r²SCAN+rVV10": 1.46, "HSE06-D3(BJ)": 1.39, "rev-vdW-DF2": 1.23, "RPBE": 0.66}, "agreement": "The slab's 3 methods with dispersion agree on the sign, and span 0.23 eV, or 16% of r²SCAN+rVV10's value. RPBE, without dispersion, has the same sign as r²SCAN+rVV10."}], "rate_constants": {"about": "log₁₀ of rates in s⁻¹ over one saddle at one site, by harmonic transition-state theory. Each takes its method's energies, and r²SCAN+rVV10's quantum vibrations of the atoms that the zero-point terms cover, with those under 50 cm⁻¹ raised to that. The spread is that of the methods with dispersion. It isn't the whole error, since tunnelling, other paths, anharmonic motion and the other atoms' entropy are left out. None is given where a barrier is too low for the theory, or from a molecule that the method binds by under 3kT. They haven't been checked against measurements, and aren't rates of growth or etching.", "tables": [{"of": "From the surface before the step over the saddle. The products lie above this saddle, so the whole step can be far slower.", "rates": [{"celsius": 25, "log10_per_second": {"r²SCAN+rVV10": -0.7, "HSE06-D3(BJ)": -2.2, "rev-vdW-DF2": 0.5, "RPBE": -0.8}, "spread_in_decades": 2.7}, {"celsius": 250, "log10_per_second": {"r²SCAN+rVV10": 4.9, "HSE06-D3(BJ)": 4.0, "rev-vdW-DF2": 5.6, "RPBE": 4.8}, "spread_in_decades": 1.6}, {"celsius": 600, "log10_per_second": {"r²SCAN+rVV10": 7.8, "HSE06-D3(BJ)": 7.3, "rev-vdW-DF2": 8.2, "RPBE": 7.8}, "spread_in_decades": 0.9}]}, {"of": "Backwards from the path's end over the saddle.", "rates": [{"celsius": 25, "log10_per_second": {"r²SCAN+rVV10": 8.3, "HSE06-D3(BJ)": 6.9, "rev-vdW-DF2": 8.6, "RPBE": 6.0}, "spread_in_decades": 1.7}, {"celsius": 250, "log10_per_second": {"r²SCAN+rVV10": 10.0, "HSE06-D3(BJ)": 9.2, "rev-vdW-DF2": 10.2, "RPBE": null}, "spread_in_decades": 1.0}, {"celsius": 600, "log10_per_second": {"r²SCAN+rVV10": 10.9, "HSE06-D3(BJ)": 10.5, "rev-vdW-DF2": 11.1, "RPBE": null}, "spread_in_decades": 0.6}]}]}, "notes": ["A separate search over sites and conformers found no product of this equation alone that lies more than 0.05 eV below this path's."], "states": {"about": "All of these are r²SCAN+rVV10's, unless a key names another method. An atom's number is its place in the cell, and a bonded neighbour is any atom within about 1.3 times the sum of the covalent radii, which at a saddle can be a mere contact. Energies count from the surface before the step, with any arriving gas far away. An imaginary wavenumber is from DFT's curvature along a direction that the optimiser's model gave, so its size is roughly a lower limit. Stiff vibrations are the harmonic ones above 1300 cm⁻¹, of the atoms around the reacting bonds alone. A slab's gap and edges are those of the whole thin slab at its k-points, surface states and underside included, so they aren't the material's own. Where a molecule has no bound empty level, its LUMO is a state of its box. The dipole is the whole cell's, and is positive where its positive end is on top. Bader's charges are from VASP's smooth valence density, in basins that critic2 found, and in tests lay up to 0.23 e from those of our DFT code (about 6% of Si's, and 10% of H's). ", "in_order": [{"state": "the surface before the step", "is": "a minimum", "energy_eV": 0.0, "lengths_Å": {"O142–H146": 3.23, "O139–H146": 0.98, "O142–Ti118": 1.96, "O142–Ti136": 2.0}, "stiff_vibrations_per_cm": [3461, 3603], "bonded_neighbours_Å": {"Ti118": "O106 1.92, O124 1.93, O121 1.94, O142 1.96, O112 1.96, O132 2.01", "Ti136": "O126 1.95, O127 1.96, O130 1.97, O142 2.00, O112 2.01, Br147 2.42", "O139": "H146 0.98, Ti133 1.96, Ti115 2.04", "O142": "H148 0.97, Ti118 1.96, Ti136 2.00", "H146": "O139 0.98"}, "bader_charges_e": {"Ti118": 2.36, "Ti136": 2.29, "O139": -1.27, "O142": -1.28, "H146": 0.66}, "gap_eV": {"r²SCAN+rVV10": 1.97, "HSE06-D3(BJ)": 2.82}, "band_edges_from_the_vacuum_eV": {"r²SCAN+rVV10": {"highest_filled": -7.52, "lowest_empty": -5.54}, "HSE06-D3(BJ)": {"highest_filled": -8.01, "lowest_empty": -5.18}}, "dipole_e_Å": -0.37, "angles_deg": {"Ti136–O142–Ti118": 105}}, {"state": "the path's start", "is": "a minimum", "energy_eV": 0.0, "lengths_Å": {"O142–H146": 3.23, "O139–H146": 0.98, "O142–Ti118": 1.96, "O142–Ti136": 2.0}}, {"state": "the saddle", "is": "a saddle", "energy_eV": 0.84, "lengths_Å": {"O142–H146": 1.2, "O139–H146": 1.28, "O142–Ti118": 2.16, "O142–Ti136": 2.21}, "angles_deg": {"O139–H146–O142": 175, "Ti118–O142–H146": 110, "Ti136–O142–H146": 108}, "imaginary_wavenumber_per_cm": 923, "stiff_vibrations_per_cm": [1315, 1543, 3631], "bonded_neighbours_Å": {"Ti118": "O106 1.86, O124 1.92, O121 1.92, O112 1.95, O132 1.99, O142 2.16", "Ti136": "O126 1.89, O127 1.93, O112 1.95, O130 1.98, O142 2.21, Br147 2.43", "O139": "Ti133 1.91, Ti115 1.94", "O142": "H148 0.97, H146 1.20, Ti118 2.16, Ti136 2.21", "H146": "O142 1.20"}, "bader_charges_e": {"Ti118": 2.34, "Ti136": 2.26, "O139": -1.16, "O142": -1.33, "H146": 0.65}, "gap_eV": {"r²SCAN+rVV10": 1.96, "HSE06-D3(BJ)": 2.82}, "dipole_e_Å": -0.41}, {"state": "the path's end", "is": "a minimum", "energy_eV": 0.51, "lengths_Å": {"O142–H146": 1.01, "O139–H146": 3.26, "O142–Ti118": 2.17, "O142–Ti136": 2.41}, "stiff_vibrations_per_cm": [1597, 2927, 3685], "bonded_neighbours_Å": {"Ti118": "O106 1.84, O121 1.90, O124 1.93, O112 1.93, O132 2.00, O142 2.17", "Ti136": "O126 1.84, O127 1.90, O112 1.95, O130 2.00, O142 2.41, Br147 2.45", "O139": "Ti133 1.81, Ti115 1.84", "O142": "H148 0.97, H146 1.01, Ti118 2.17, Ti136 2.41", "H146": "O142 1.01"}, "bader_charges_e": {"Ti118": 2.33, "Ti136": 2.24, "O139": -1.02, "O142": -1.33, "H146": 0.66}, "gap_eV": {"r²SCAN+rVV10": 1.93, "HSE06-D3(BJ)": 2.81}, "dipole_e_Å": -0.38}, {"state": "the surface after the step", "is": "a minimum", "bonded_neighbours_Å": {"Ti118": "O106 1.86, O121 1.87, O132 1.93, O124 1.94, O112 2.04, Br147 2.79", "Ti136": "O112 1.78, O126 1.89, O127 1.92, O130 1.97, Br147 2.46", "O139": "Ti133 1.81, Ti115 1.84"}, "bader_charges_e": {"Ti118": 2.29, "Ti136": 2.22, "O139": -1.02}, "gap_eV": {"r²SCAN+rVV10": 1.86, "HSE06-D3(BJ)": 2.72}, "band_edges_from_the_vacuum_eV": {"r²SCAN+rVV10": {"highest_filled": -7.3, "lowest_empty": -5.44}, "HSE06-D3(BJ)": {"highest_filled": -7.78, "lowest_empty": -5.06}}, "dipole_e_Å": -0.3, "other_bonds_since_the_reactants": "Ti118–Br147 formed"}, {"state": "the leaving gas", "is": "a molecule of H₂O", "lengths_Å": {"O142–H146": 0.96}, "stiff_vibrations_per_cm": [1633, 3782, 3885], "bonded_neighbours_Å": {"O142": "H146 0.96, H148 0.96", "H146": "O142 0.96"}, "bader_charges_e": {"O142": -1.21, "H146": 0.6}, "homo_lumo_gap_eV": {"r²SCAN+rVV10": 7.19, "HSE06-D3(BJ)": 7.95}}]}, "structures": {"about": "Positions in Å of the reacting groups and the atoms that hold them, with the vacuum along +z. The minima and saddles are r²SCAN+rVV10's. The slab is periodic in its plane, so two bonded atoms may be printed a cell apart.", "the path's start": "O106 9.43 4.29 15.35; O112 9.41 2.10 16.57; Ti115 13.18 4.01 17.22; Ti118 9.42 3.95 17.24; O121 11.33 4.32 17.31; O124 7.54 4.28 17.35; O126 9.44 -0.81 17.41; O127 11.37 0.63 18.08; O130 7.51 0.61 18.09; O132 9.40 5.75 18.12; Ti133 13.21 1.04 17.88; Ti136 9.44 0.97 18.22; O139 13.14 2.76 18.83; O142 9.49 2.86 18.86; H146 12.63 3.13 19.58; Br147 9.46 0.35 20.56; H148 9.78 3.21 19.73", "the saddle": "O106 9.37 4.30 15.36; O112 9.41 2.14 16.62; Ti115 13.14 3.97 17.26; Ti118 9.47 4.00 17.19; O121 11.33 4.46 17.18; O124 7.58 4.21 17.49; O126 9.42 -0.83 17.40; O127 11.35 0.57 18.01; O130 7.49 0.62 18.01; O132 9.41 5.76 18.12; Ti133 13.21 1.08 17.87; Ti136 9.45 0.91 18.13; O139 12.69 2.73 18.69; O142 10.22 2.85 18.86; H146 11.42 2.80 18.83; Br147 9.28 0.49 20.52; H148 10.03 3.14 19.77", "the path's end": "O106 9.41 4.31 15.34; O112 9.45 2.14 16.65; Ti115 13.20 3.88 17.37; Ti118 9.44 4.01 17.15; O121 11.31 4.27 17.39; O124 7.55 4.25 17.42; O126 9.45 -0.84 17.37; O127 11.38 0.61 18.08; O130 7.51 0.61 18.03; O132 9.40 5.79 18.04; Ti133 13.25 1.10 17.94; Ti136 9.49 0.85 18.11; O139 13.20 2.70 18.79; O142 9.45 3.05 19.10; H146 10.16 3.49 19.68; Br147 9.37 0.34 20.50; H148 8.65 3.01 19.65"}, "run_times": ["search for the lowest product with the learned potential PET-MAD and D3(BJ), 3 runs (146 to 148 atoms): 514 to 606 s each on 16 vCPUs (AMD EPYC).", "r²SCAN+rVV10 relaxation in VASP, with the learned potential PET-MAD choosing the steps (144 atoms): 2,003 s on 16 vCPUs (AMD EPYC).", "r²SCAN+rVV10 single point in VASP, after a rough start in RPBE, 19 runs (144 to 148 atoms): 540 to 3,180 s each on 32 vCPUs (AMD EPYC, Intel Xeon).", "r²SCAN+rVV10 relaxation of a molecule in VASP, with the learned potential PET-MAD choosing the steps, 2 runs (2 to 3 atoms): 61 to 101 s each on 8 vCPUs (AMD EPYC).", "r²SCAN+rVV10 single point of a molecule in VASP, after a rough start in RPBE, 2 runs (2 to 3 atoms): 95 to 123 s each on 8 vCPUs (AMD EPYC, Intel Xeon).", "r²SCAN+rVV10 relaxation in VASP, with the learned potential PET-MAD choosing the steps, 12 runs (145 to 148 atoms): 601 to 3,000 s each on 32 vCPUs (AMD EPYC, Intel Xeon).", "relaxations with the learned potential PET-MAD and D3(BJ), 3 runs (145 to 148 atoms): 346 to 763 s each on 8 vCPUs (AMD EPYC, Intel Xeon).", "search for the step's paths with the learned potential PET-MAD and D3(BJ) (148 atoms): 1,197 s on 16 vCPUs (AMD EPYC).", "starts for a second search with the learned potential PET-MAD and D3(BJ) (148 atoms): 730 s on 8 vCPUs (AMD EPYC).", "searches for saddles and their ends with a learned potential, and not DFT (148 atoms): 24 s on one shared H100.", "single points on a second search's paths with the learned potential PET-MAD and D3(BJ) (148 atoms): 99 s on 4 vCPUs (AMD EPYC).", "r²SCAN+rVV10 search for saddles and their ends in VASP, with the learned potential PET-MAD choosing the steps (148 atoms): 8,094 s on 32 vCPUs (AMD EPYC).", "first guesses at the step's saddles with the learned potential PET-MAD and D3(BJ) (148 atoms): 868 s on 16 vCPUs (AMD EPYC).", "relaxations with a learned potential, and not DFT (145 atoms): 17 s on one shared H100.", "checks of the proposed structures with the learned potential PET-MAD and D3(BJ) (148 atoms): 76 s on 8 vCPUs (AMD EPYC).", "rev-vdW-DF2 single point of a molecule in VASP, after a rough start in RPBE (3 atoms): 25 s on 8 vCPUs (AMD EPYC).", "RPBE single point of a molecule in VASP, after a rough start in RPBE (3 atoms): 14 s on 8 vCPUs (AMD EPYC).", "HSE06-D3(BJ) single point of a molecule in VASP, after a rough start in RPBE (3 atoms): 21 s on 8 vCPUs (AMD EPYC).", "rev-vdW-DF2 single point in VASP, after a rough start in RPBE, 5 runs (145 to 148 atoms): 547 to 1,957 s each on 16 vCPUs (AMD EPYC, Intel Xeon).", "RPBE single point in VASP, after a rough start in RPBE, 5 runs (145 to 148 atoms): 492 to 1,542 s each on 16 vCPUs (AMD EPYC, Intel Xeon).", "HSE06-D3(BJ) single point in VASP, after a rough start in RPBE, 5 runs (145 to 148 atoms): 3,277 to 11,507 s each on 32 vCPUs (AMD EPYC, Intel Xeon).", "r²SCAN+rVV10 force constants by finite differences in VASP, 4 runs (145 to 148 atoms): 10,721 to 23,406 s each on 32 vCPUs (AMD EPYC).", "r²SCAN+rVV10 force constants by finite differences in VASP (3 atoms): 526 s on 8 vCPUs (AMD EPYC).", "r²SCAN+rVV10 relaxation in VASP, by BFGS steps (148 atoms): 2,579 s on 32 vCPUs (Intel Xeon)."]}